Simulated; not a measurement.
{"formula": "Ca4Al6O12(SO4)", "space_group": "I-43m", "property": "band gap", "method": {"name": "HSE06, without phonons or spin–orbit coupling, but for the values that name the coupling", "program": "dft", "known_error": "In our tests on crystals other than halides to which it gave 4 to 6 eV, HSE06 missed 14 measured band gaps by 0.4 eV on average, nearly always too narrow, and 28 edges of absorption by as much, either way."}, "structure": {"cell": {"a": 9.328}, "sites": [["Ca", "8c", 0.2644, 0.2644, 0.2644], ["Al", "12d", 0.25, 0.5, 0], ["S", "2a", 0, 0, 0], ["O", "8c", 0.4082, 0.4082, 0.4082], ["O", "24g", 0.157, 0.157, 0.4627]], "relaxed_in": "r²SCAN", "starting_structure": "a calculated one from the Materials Project"}, "values": {"band_gap_eV": 5.83, "gap_type": "direct", "valence_top_at": "Γ", "conduction_bottom_at": "Γ", "least_direct_gap_eV": 5.83, "band_gap_with_spin_orbit_eV": 5.83}, "ground_state": {"method": "r²SCAN", "program": "dft", "energy_above_hull_meV_per_atom": 53, "band_gap_eV": 4.75, "magnetic_order": "none"}, "notes_on_the_results": {"notes": ["Spin–orbit coupling doesn't change the gap in r²SCAN on this structure, and so is taken not to change HSE06's.", "The remaining notes are on the crystal's structure and ground state.", "Another structure of this formula, one from the Materials Project in space group Aem2, lies 43 meV per atom below the crystal."]}, "run_times": {"this_property": ["HSE06 single point with band energies (27 atoms, 3×3×3 k-mesh, bands at 3 k-points): 41 s on 16 vCPUs (Intel Xeon).", "r²SCAN+SOC single point with band energies (27 atoms, 3×3×3 k-mesh, with a search for the band edges over many further k-points): 1.7 min on 16 vCPUs (Intel Xeon).", "Together these used 39 vCPU-minutes.", "Of these, the runs added for a study of the band edges with spin–orbit coupling (methods run: r²SCAN+SOC) used 28 vCPU-minutes.", "A calculation may also rest on runs that weren't added for it."]}}